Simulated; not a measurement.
{"material": "Hg₀.₀₆₂₅Cd₀.₈₁₂₅Mg₀.₁₂₅Se/AlSb on Hg₀.₁₂₅Zn₀.₈₇₅Te(110)", "family": "junctions between semiconductors of different families", "design": {"substrate": "Hg0.125Zn0.875Te", "face": "110", "first": "Hg0.0625Cd0.8125Mg0.125Se", "second": "AlSb"}, "junction": "Hg₀.₀₆₂₅Cd₀.₈₁₂₅Mg₀.₁₂₅Se/AlSb on Hg₀.₁₂₅Zn₀.₈₇₅Te(110)", "substrate": "Hg0.125Zn0.875Te", "face": "110", "method": "VASP. Each layer is strained to the substrate's lattice and relaxed in r²SCAN+rVV10. Its band edges are HSE06's, plus the shift that spin–orbit coupling gives the valence edge in r²SCAN. A superlattice of the two, relaxed in r²SCAN, lines them up. An alloy's conduction edge is the centre of its lowest unfolded valley. Its valence edge comes from the centre of its cell's three top levels, split again by the standard three-band formula, with its parents' calculated splitting under this strain and the cell's own strength of spin–orbit coupling.", "check_against_measurements": {"summary": "Against 14 measured junctions between families, the barrier for holes missed by 0.38 eV on average and by up to 0.75. Ten have germanium or its tin alloy as one side, six of them from one laboratory, and all ten steps came out too large in size. Only two join a III–V to a II–VI, and both came out about 0.2 eV too small. The other two, with silicon and copper chloride, came out 0.6 eV too small, and silicon-rich layers were left out of these rules after that was seen. Ten were measured on (001), where the offset depends on the interface's make-up, and all were calculated on (110). Barriers for electrons missed by 0.34 on average, their changes were no better than predicting none, and the gaps weren't scored.", "properties": {"barrier for holes": {"bar": "missed, with values 0.38 eV off on average against a bar of 0.34, though its error in a change is 0.17 where predicting no change has 0.49", "least_change_taken_as_resolved": "0.65 eV"}}, "failed": {"barrier for electrons": "an error in a change of 0.34 eV, against a bar of 0.17 and 0.33 for predicting no change"}}, "limits": "The atoms are at rest and the interfaces abrupt. Each layer is taken as coherent and uniform, whether or not it could be grown so. This method's gaps are mostly too small, by up to about 0.3 eV in cubic III–V compounds, 0.5 in cubic II–VI ones and 0.9 in ZnO, so it can close a narrow gap that is really open. Real interfaces between families mix and dope each other, which is left out. Against the centre of the top levels in cells of 256 atoms, in r²SCAN without spin–orbit coupling, an alloy's valence edge was mostly within 0.04 eV, but up to 0.12 too low in alloys of very unlike anions, whose highest, partly localised level lay up to 0.18 above it. The small cell also mixes the valleys, so the conduction edge can lie 0.3 eV above the cell's lowest level, and is then uncertain by about 0.1.", "definition": "A barrier is the step in energy that a carrier meets in passing from the first layer into the second, as the mean of the superlattice's two interfaces. For electrons it is the second layer's conduction edge less the first's, and for holes the first layer's valence edge less the second's.", "barriers_eV": {"HSE06": {"electrons": 1.322, "holes": -1.131}, "HSE06 with spin–orbit coupling": {"electrons": 1.322, "holes": -1.242}}, "alignment_as_calculated": "of type II, with electrons in the first layer and holes in the second, whose edges lie 0.18 eV apart (within the method's error of touching)", "first_layer": {"material": "Hg0.0625Cd0.8125Mg0.125Se", "cell": "one special quasirandom structure of 32 atoms", "unstrained_a_by_Vegards_law_A": 6.096, "mean_strain_in_plane_percent": 0.77, "strain_along_growth_axis_percent": -0.85, "mean_tensile_stress_in_plane_GPa": 0.6, "mean_bond_lengths_A": {"Cd–Se": 2.654, "Hg–Se": 2.673, "Mg–Se": 2.583}, "band_gap_eV": {"HSE06": 1.518, "HSE06 with spin–orbit coupling": 1.426}, "HSE06_valleys_above_conduction_edge_eV": {"Γ": [0.0], "L": [1.75, 1.76, 1.86, 1.84], "X": [2.4, 2.4, 2.39], "Δ": [2.51, 2.51, 2.51]}, "splitting_of_top_two_valence_bands_from_its_parents_under_this_strain_eV": 0.049, "small_cells_own_highest_level_above_the_valence_edge_eV": 0.004, "structure_before_relaxing": {"cell_A": [[8.688, 0.0, 0.0], [0.0, 12.286, 0.0], [0.0, 0.0, 8.581]], "symbols": ["Hg", "Se", "Cd", "Se", "Cd", "Se", "Cd", "Se", "Mg", "Se", "Cd", "Se", "Cd", "Se", "Cd", "Se", "Cd", "Se", "Cd", "Se", "Cd", "Se", "Mg", "Se", "Cd", "Se", "Cd", "Se", "Cd", "Se", "Cd", "Se"], "positions_A": [[0.0, 0.0, 1.073], [0.0, 1.536, 3.218], [2.172, 3.072, 3.218], [2.172, 4.607, 1.073], [0.0, 0.0, 5.363], [0.0, 1.536, 7.509], [2.172, 3.072, 7.509], [2.172, 4.607, 5.363], [0.0, 6.143, 1.073], [0.0, 7.679, 3.218], [2.172, 9.214, 3.218], [2.172, 10.75, 1.073], [0.0, 6.143, 5.363], [0.0, 7.679, 7.509], [2.172, 9.214, 7.509], [2.172, 10.75, 5.363], [4.344, 0.0, 1.073], [4.344, 1.536, 3.218], [6.516, 3.072, 3.218], [6.516, 4.607, 1.073], [4.344, 0.0, 5.363], [4.344, 1.536, 7.509], [6.516, 3.072, 7.509], [6.516, 4.607, 5.363], [4.344, 6.143, 1.073], [4.344, 7.679, 3.218], [6.516, 9.214, 3.218], [6.516, 10.75, 1.073], [4.344, 6.143, 5.363], [4.344, 7.679, 7.509], [6.516, 9.214, 7.509], [6.516, 10.75, 5.363]]}, "structure_after_relaxing": {"cell_A": [[8.688, 0.0, 0.0], [0.0, 12.286, 0.0], [0.0, 0.0, 8.548]], "symbols": ["Hg", "Se", "Cd", "Se", "Cd", "Se", "Cd", "Se", "Mg", "Se", "Cd", "Se", "Cd", "Se", "Cd", "Se", "Cd", "Se", "Cd", "Se", "Cd", "Se", "Mg", "Se", "Cd", "Se", "Cd", "Se", "Cd", "Se", "Cd", "Se"], "positions_A": [[-0.007, 0.008, 1.051], [-0.0, 1.567, 3.219], [2.176, 3.079, 3.192], [2.133, 4.66, 1.065], [-0.002, -0.004, 5.351], [-0.053, 1.609, 7.457], [2.168, 3.067, 7.489], [2.171, 4.624, 5.343], [-0.002, 6.111, 1.081], [-0.003, 7.632, 3.165], [2.158, 9.186, 3.204], [2.181, 10.758, 1.065], [-0.015, 6.131, 5.356], [-0.0, 7.636, 7.543], [2.155, 9.186, 7.479], [2.169, 10.758, 5.344], [4.342, 0.009, 1.055], [4.347, 1.56, 3.203], [6.516, 3.095, 3.194], [6.571, 4.618, 1.016], [4.346, 0.001, 5.352], [4.385, 1.598, 7.479], [6.505, 3.072, 7.496], [6.515, 4.575, 5.398], [4.363, 6.109, 1.06], [4.348, 7.676, 3.2], [6.53, 9.188, 3.204], [6.498, 10.75, 1.066], [4.358, 6.12, 5.343], [4.345, 7.687, 7.477], [6.533, 9.186, 7.479], [6.519, 10.752, 5.342]]}}, "second_layer": {"material": "AlSb", "cell": "four atoms", "unstrained_a_by_Vegards_law_A": 6.165, "mean_strain_in_plane_percent": -0.36, "strain_along_growth_axis_percent": 0.25, "mean_tensile_stress_in_plane_GPa": -0.4, "mean_bond_lengths_A": {"Al–Sb": 2.665}, "band_gap_eV": {"HSE06": 1.708, "HSE06 with spin–orbit coupling": 1.506}, "HSE06_valleys_above_conduction_edge_eV": {"Δ": [0.02, 0.02, 0.0], "X": [0.04, 0.04, 0.02], "L": [0.23, 0.23, 0.18, 0.18], "Γ": [0.54]}, "r2SCAN_splitting_of_top_two_valence_bands_eV": 0.029, "structure_before_relaxing": {"cell_A": [[4.344, 0.0, 0.0], [0.0, 6.143, 0.0], [0.0, 0.0, 4.369]], "symbols": ["Al", "Sb", "Al", "Sb"], "positions_A": [[0.0, 0.0, 1.092], [0.0, 1.536, 3.277], [2.172, 3.072, 3.277], [2.172, 4.607, 1.092]]}, "structure_after_relaxing": {"cell_A": [[4.344, 0.0, 0.0], [0.0, 6.143, 0.0], [0.0, 0.0, 4.37]], "symbols": ["Al", "Sb", "Al", "Sb"], "positions_A": [[0.0, 0.002, 1.093], [-0.0, 1.533, 3.278], [2.172, 3.074, 3.278], [2.172, 4.605, 1.093]]}}, "superlattice_before_relaxing": {"cell_A": [[8.688, 0.0, 0.0], [0.0, 12.286, 0.0], [0.0, 0.0, 34.577]], "symbols": ["Hg", "Se", "Cd", "Se", "Cd", "Se", "Cd", "Se", "Mg", "Se", "Cd", "Se", "Cd", "Se", "Cd", "Se", "Cd", "Se", "Cd", "Se", "Cd", "Se", "Mg", "Se", "Cd", "Se", "Cd", "Se", "Cd", "Se", "Cd", "Se", "Hg", "Se", "Cd", "Se", "Cd", "Se", "Cd", "Se", "Mg", "Se", "Cd", "Se", "Cd", "Se", "Cd", "Se", "Cd", "Se", "Cd", "Se", "Cd", "Se", "Mg", "Se", "Cd", "Se", "Cd", "Se", "Cd", "Se", "Cd", "Se", "Al", "Sb", "Al", "Sb", "Al", "Sb", "Al", "Sb", "Al", "Sb", "Al", "Sb", "Al", "Sb", "Al", "Sb", "Al", "Sb", "Al", "Sb", "Al", "Sb", "Al", "Sb", "Al", "Sb", "Al", "Sb", "Al", "Sb", "Al", "Sb", "Al", "Sb", "Al", "Sb", "Al", "Sb", "Al", "Sb", "Al", "Sb", "Al", "Sb", "Al", "Sb", "Al", "Sb", "Al", "Sb", "Al", "Sb", "Al", "Sb", "Al", "Sb", "Al", "Sb", "Al", "Sb", "Al", "Sb", "Al", "Sb"], "positions_A": [[8.68, 0.008, 1.051], [8.687, 1.567, 3.219], [2.176, 3.079, 3.192], [2.133, 4.66, 1.065], [8.685, 12.282, 5.351], [8.635, 1.609, 7.457], [2.168, 3.067, 7.489], [2.171, 4.624, 5.343], [8.686, 6.111, 1.081], [8.684, 7.632, 3.165], [2.158, 9.186, 3.204], [2.181, 10.758, 1.065], [8.672, 6.131, 5.356], [8.687, 7.636, 7.543], [2.155, 9.186, 7.479], [2.169, 10.758, 5.344], [4.342, 0.009, 1.055], [4.347, 1.56, 3.203], [6.516, 3.095, 3.194], [6.571, 4.618, 1.016], [4.346, 0.001, 5.352], [4.385, 1.598, 7.479], [6.505, 3.072, 7.496], [6.515, 4.575, 5.398], [4.363, 6.109, 1.06], [4.348, 7.676, 3.2], [6.53, 9.188, 3.204], [6.498, 10.75, 1.066], [4.358, 6.12, 5.343], [4.345, 7.687, 7.477], [6.533, 9.186, 7.479], [6.519, 10.752, 5.342], [8.68, 0.008, 9.599], [8.687, 1.567, 11.767], [2.176, 3.079, 11.74], [2.133, 4.66, 9.613], [8.685, 12.282, 13.899], [8.635, 1.609, 16.005], [2.168, 3.067, 16.037], [2.171, 4.624, 13.891], [8.686, 6.111, 9.629], [8.684, 7.632, 11.713], [2.158, 9.186, 11.752], [2.181, 10.758, 9.613], [8.672, 6.131, 13.904], [8.687, 7.636, 16.091], [2.155, 9.186, 16.027], [2.169, 10.758, 13.892], [4.342, 0.009, 9.603], [4.347, 1.56, 11.751], [6.516, 3.095, 11.742], [6.571, 4.618, 9.564], [4.346, 0.001, 13.9], [4.385, 1.598, 16.027], [6.505, 3.072, 16.044], [6.515, 4.575, 13.946], [4.363, 6.109, 9.608], [4.348, 7.676, 11.748], [6.53, 9.188, 11.752], [6.498, 10.75, 9.614], [4.358, 6.12, 13.891], [4.345, 7.687, 16.025], [6.533, 9.186, 16.027], [6.519, 10.752, 13.89], [0.0, 0.002, 18.189], [0.0, 1.533, 20.374], [2.172, 3.074, 20.374], [2.172, 4.605, 18.189], [0.0, 0.002, 22.559], [0.0, 1.533, 24.744], [2.172, 3.074, 24.744], [2.172, 4.605, 22.559], [0.0, 0.002, 26.929], [0.0, 1.533, 29.114], [2.172, 3.074, 29.114], [2.172, 4.605, 26.929], [0.0, 0.002, 31.299], [0.0, 1.533, 33.484], [2.172, 3.074, 33.484], [2.172, 4.605, 31.299], [0.0, 6.145, 18.189], [0.0, 7.676, 20.374], [2.172, 9.217, 20.374], [2.172, 10.748, 18.189], [0.0, 6.145, 22.559], [0.0, 7.676, 24.744], [2.172, 9.217, 24.744], [2.172, 10.748, 22.559], [0.0, 6.145, 26.929], [0.0, 7.676, 29.114], [2.172, 9.217, 29.114], [2.172, 10.748, 26.929], [0.0, 6.145, 31.299], [0.0, 7.676, 33.484], [2.172, 9.217, 33.484], [2.172, 10.748, 31.299], [4.344, 0.002, 18.189], [4.344, 1.533, 20.374], [6.516, 3.074, 20.374], [6.516, 4.605, 18.189], [4.344, 0.002, 22.559], [4.344, 1.533, 24.744], [6.516, 3.074, 24.744], [6.516, 4.605, 22.559], [4.344, 0.002, 26.929], [4.344, 1.533, 29.114], [6.516, 3.074, 29.114], [6.516, 4.605, 26.929], [4.344, 0.002, 31.299], [4.344, 1.533, 33.484], [6.516, 3.074, 33.484], [6.516, 4.605, 31.299], [4.344, 6.145, 18.189], [4.344, 7.676, 20.374], [6.516, 9.217, 20.374], [6.516, 10.748, 18.189], [4.344, 6.145, 22.559], [4.344, 7.676, 24.744], [6.516, 9.217, 24.744], [6.516, 10.748, 22.559], [4.344, 6.145, 26.929], [4.344, 7.676, 29.114], [6.516, 9.217, 29.114], [6.516, 10.748, 26.929], [4.344, 6.145, 31.299], [4.344, 7.676, 33.484], [6.516, 9.217, 33.484], [6.516, 10.748, 31.299]]}, "superlattice_after_relaxing": {"cell_A": [[8.688, 0.0, 0.0], [0.0, 12.286, 0.0], [0.0, 0.0, 34.577]], "symbols": ["Hg", "Se", "Cd", "Se", "Cd", "Se", "Cd", "Se", "Mg", "Se", "Cd", "Se", "Cd", "Se", "Cd", "Se", "Cd", "Se", "Cd", "Se", "Cd", "Se", "Mg", "Se", "Cd", "Se", "Cd", "Se", "Cd", "Se", "Cd", "Se", "Hg", "Se", "Cd", "Se", "Cd", "Se", "Cd", "Se", "Mg", "Se", "Cd", "Se", "Cd", "Se", "Cd", "Se", "Cd", "Se", "Cd", "Se", "Cd", "Se", "Mg", "Se", "Cd", "Se", "Cd", "Se", "Cd", "Se", "Cd", "Se", "Al", "Sb", "Al", "Sb", "Al", "Sb", "Al", "Sb", "Al", "Sb", "Al", "Sb", "Al", "Sb", "Al", "Sb", "Al", "Sb", "Al", "Sb", "Al", "Sb", "Al", "Sb", "Al", "Sb", "Al", "Sb", "Al", "Sb", "Al", "Sb", "Al", "Sb", "Al", "Sb", "Al", "Sb", "Al", "Sb", "Al", "Sb", "Al", "Sb", "Al", "Sb", "Al", "Sb", "Al", "Sb", "Al", "Sb", "Al", "Sb", "Al", "Sb", "Al", "Sb", "Al", "Sb", "Al", "Sb", "Al", "Sb"], "positions_A": [[8.688, 0.042, 0.786], [8.687, 1.324, 3.206], [2.169, 2.826, 3.163], [2.145, 4.488, 1.024], [8.684, 12.075, 5.358], [8.633, 1.391, 7.476], [2.168, 2.857, 7.467], [2.172, 4.397, 5.303], [8.687, 5.978, 1.076], [8.685, 7.417, 3.199], [2.16, 8.973, 3.16], [2.16, 10.595, 1.023], [8.673, 5.907, 5.387], [8.687, 7.429, 7.555], [2.158, 8.982, 7.455], [2.168, 10.543, 5.313], [4.342, -0.108, 0.958], [4.345, 1.322, 3.216], [6.52, 2.832, 3.19], [6.543, 4.485, 1.038], [4.349, -0.214, 5.38], [4.392, 1.389, 7.502], [6.512, 2.865, 7.481], [6.514, 4.35, 5.377], [4.345, 6.097, 0.944], [4.346, 7.464, 3.231], [6.527, 8.974, 3.146], [6.527, 10.6, 1.016], [4.357, 5.902, 5.37], [4.343, 7.47, 7.502], [6.528, 8.981, 7.451], [6.521, 10.531, 5.302], [8.68, -0.197, 9.632], [8.686, 1.35, 11.815], [2.171, 2.871, 11.724], [2.12, 4.45, 9.598], [8.692, 12.047, 13.942], [8.66, 1.411, 16.083], [2.173, 3.011, 16.169], [2.173, 4.396, 13.89], [8.677, 5.91, 9.632], [8.683, 7.403, 11.732], [2.159, 8.96, 11.73], [2.182, 10.544, 9.602], [8.683, 5.905, 13.934], [8.687, 7.531, 16.077], [2.172, 9.143, 16.159], [2.172, 10.529, 13.871], [4.344, -0.197, 9.633], [4.347, 1.351, 11.788], [6.518, 2.883, 11.711], [6.57, 4.41, 9.544], [4.342, -0.236, 13.924], [4.373, 1.407, 16.075], [6.516, 2.896, 16.027], [6.518, 4.358, 13.923], [4.356, 5.9, 9.642], [4.35, 7.445, 11.803], [6.53, 8.967, 11.735], [6.498, 10.533, 9.602], [4.352, 5.899, 13.961], [4.345, 7.534, 16.091], [6.516, 9.146, 16.157], [6.518, 10.533, 13.873], [-0.007, 0.165, 18.184], [-0.005, 1.742, 20.344], [2.172, 3.276, 20.419], [2.173, 4.799, 18.256], [0.001, 0.2, 22.527], [0.0, 1.735, 24.712], [2.172, 3.276, 24.769], [2.172, 4.809, 22.593], [-0.0, 0.201, 26.889], [-0.0, 1.736, 29.063], [2.175, 3.272, 29.14], [2.172, 4.805, 26.954], [-0.0, 0.178, 31.214], [0.0, 1.79, 33.323], [2.201, 3.262, 33.498], [2.17, 4.817, 31.323], [-0.03, 6.273, 18.172], [-0.003, 7.871, 20.327], [2.172, 9.416, 20.403], [2.172, 10.946, 18.238], [0.0, 6.35, 22.53], [0.0, 7.874, 24.727], [2.172, 9.416, 24.769], [2.172, 10.943, 22.585], [-0.0, 6.347, 26.916], [-0.0, 7.88, 29.1], [2.172, 9.422, 29.146], [2.172, 10.948, 26.952], [-0.0, 6.374, 31.297], [-0.0, 7.792, 33.529], [2.142, 9.345, 33.515], [2.175, 10.938, 31.354], [4.35, 0.165, 18.18], [4.349, 1.741, 20.343], [6.516, 3.3, 20.382], [6.516, 4.72, 18.147], [4.343, 0.201, 22.531], [4.343, 1.734, 24.721], [6.516, 3.277, 24.757], [6.516, 4.809, 22.576], [4.344, 0.203, 26.904], [4.344, 1.728, 29.09], [6.513, 3.273, 29.139], [6.516, 4.803, 26.947], [4.344, 0.207, 31.273], [4.344, 1.713, 33.457], [6.487, 3.261, 33.506], [6.518, 4.815, 31.327], [4.375, 6.274, 18.18], [4.346, 7.872, 20.331], [6.516, 9.416, 20.423], [6.516, 10.931, 18.251], [4.344, 6.349, 22.528], [4.344, 7.876, 24.719], [6.516, 9.415, 24.773], [6.516, 10.948, 22.596], [4.344, 6.346, 26.901], [4.344, 7.882, 29.076], [6.516, 9.421, 29.147], [6.515, 10.948, 26.954], [4.344, 6.355, 31.251], [4.343, 7.868, 33.419], [6.545, 9.344, 33.512], [6.512, 10.938, 31.352]]}, "run_times": ["r²SCAN+rVV10 relaxation of a strained layer in VASP, 2 runs (4 to 32 atoms): 64 to 3,121 s each on 16 vCPUs (AMD EPYC, Intel Xeon).", "r²SCAN and HSE06 levels of a strained layer in VASP, 2 runs (4 to 32 atoms): 66 to 2,665 s each on 16 vCPUs (Intel Xeon).", "r²SCAN levels of a strained layer, without and with spin–orbit coupling, in VASP, 2 runs (4 to 32 atoms): 42 to 566 s each on 16 vCPUs (AMD EPYC, Intel Xeon).", "r²SCAN relaxation of the superlattice in VASP (128 atoms): 3,583 s on 60 vCPUs (Intel Xeon)."]}